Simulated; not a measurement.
{"formula": "CdCN3H6Br3", "space_group": "C2/c", "property": "Seebeck coefficient against doping and temperature", "of": {"carriers": "electrons"}, "method": {"name": "Boltzmann equation at a constant relaxation time, on r²SCAN's bands with spin–orbit coupling and without rVV10", "program": "The DFT code and BoltzTraP2 26.3.1", "known_error": "In our only tests with gaps over 1 eV in r²SCAN, on three oxides and TiCoSb, whose gaps reach 2.2 eV, it fell short of all 14 measured coefficients, typically by a third. Our checks add no k-points between the lines that a note describes, so a value can occasionally be off by several times what they show, above all where many bands cross near an edge, as in a supercell."}, "notes": ["Each mass is that of one parabolic band with as many electrons and the same conductivity or Seebeck coefficient.", "The values without an axis are for grains of all orientations side by side. In so low a symmetry the axes are the conductivity's principal ones, which are found anew at each doping and temperature.", "While one sign of carrier conducts, the coefficient depends on how the relaxation time changes with energy, and not on its length. The second set of values has scattering in proportion to the density of states, which in doped crystals missed measurements by more, nearly always falling short, and sometimes had the wrong sign.", "The highest power factor is sought among the dopings of 10¹⁷ to 10²¹ per cm³ that give the coefficient the carriers' own sign, and leave the Fermi level within 0.5 eV of the gap.", "Doping only moves the Fermi level in the static crystal's bands, which is crude at 10²¹ per cm³. Phonon drag and polarons are left out, and whether the crystal can be so doped or so heated isn't calculated.", "The remaining notes are on the crystal's structure and ground state.", "The gap in r²SCAN+rVV10 is typically 20 to 30% too narrow, by our tests."], "caution": "Some of these results are doubtful; see the notes after them.", "structure": {"cell": {"a": 7.485, "b": 16.023, "c": 7.387, "beta": 109.73}, "sites": [["Cd", "4e", 0, 0.0493, 0.25], ["C", "4e", 0, 0.6855, 0.25], ["N", "4e", 0, 0.7685, 0.25], ["N", "8f", 0.0191, 0.3561, 0.9109], ["H", "8f", 0.0074, 0.1997, 0.8701], ["H", "8f", 0.0243, 0.3254, 0.0321], ["H", "8f", 0.0347, 0.4187, 0.9151], ["Br", "4e", 0, 0.2108, 0.25], ["Br", "8f", 0.2376, 0.0449, 0.6461]], "relaxed_in": "r²SCAN+rVV10", "starting_structure": "a calculated one from the Materials Project"}, "values": {"net_doping_per_cm3": [1e+18, 1e+19, 1e+20, 1e+21], "seebeck_coefficient_microvolt_per_K": {"300 K": [-399, -209, -67, null], "600 K": [-490, -295, -123, null], "900 K": [-545, -348, -166, null]}, "seebeck_coefficient_with_scattering_by_density_of_states_microvolt_per_K": {"300 K": [-351, -165, -38, null], "600 K": [-437, -243, -77, null], "900 K": [-487, -291, -110, null]}, "seebeck_coefficient_by_axis_microvolt_per_K": {"best conducting": {"300 K": [-399, -209, -67, null], "600 K": [-490, -295, -123, null], "900 K": [-545, -348, -165, null]}, "second": {"300 K": [-398, -208, -66, null], "600 K": [-490, -294, -122, null], "900 K": [-544, -348, -165, null]}, "third": {"300 K": [-399, -209, -67, null], "600 K": [-491, -295, -123, null], "900 K": [-546, -350, -167, null]}}, "conductivity_over_relaxation_time_1e18_per_ohm_m_s": {"300 K": [0.057, 0.56, 5.1, null], "600 K": [0.053, 0.53, 4.9, null], "900 K": [0.049, 0.49, 4.6, null]}, "conductivity_over_relaxation_time_by_axis_1e18_per_ohm_m_s": {"best conducting": {"300 K": [0.065, 0.65, 5.9, null], "600 K": [0.061, 0.61, 5.6, null], "900 K": [0.056, 0.56, 5.2, null]}, "second": {"300 K": [0.058, 0.57, 5.2, null], "600 K": [0.054, 0.54, 5.0, null], "900 K": [0.05, 0.49, 4.6, null]}, "third": {"300 K": [0.048, 0.47, 4.3, null], "600 K": [0.044, 0.44, 4.1, null], "900 K": [0.041, 0.41, 3.8, null]}}, "fermi_level_above_the_conduction_band_bottom_eV": {"300 K": [-0.05, 0.02, 0.15, null], "600 K": [-0.17, -0.04, 0.13, null], "900 K": [-0.3, -0.12, 0.1, null]}, "conductivity_mass_in_electron_masses": {"300 K": [0.49, 0.5, 0.55, null], "600 K": [0.53, 0.53, 0.58, null], "900 K": [0.57, 0.58, 0.62, null]}, "seebeck_mass_in_electron_masses": {"300 K": [0.48, 0.48, 0.49, null], "600 K": [0.49, 0.49, 0.5, null], "900 K": [0.5, 0.5, 0.51, null]}, "highest_power_factor_over_relaxation_time_1e10_W_per_m_K2_s": {"300 K": 2.8, "600 K": 7.4, "900 K": 13}, "doping_at_that_power_factor_per_cm3": {"300 K": 3e+19, "600 K": 8e+19, "900 K": 1e+20}, "seebeck_coefficient_at_that_power_factor_microvolt_per_K": {"300 K": -137, "600 K": -140, "900 K": -147}, "gap_of_these_bands_eV": 3.81}, "ground_state": {"method": "r²SCAN+rVV10", "program": "dft", "energy_above_hull_meV_per_atom": 20, "magnetic_order": "none"}, "notes_on_the_results": {"notes": ["The bands have a gap of 3.81 eV, against a gap of 3.84 eV without spin–orbit coupling.", "Within 0.3 eV of their bottom, the conduction bands have minima at Γ (one valley).", "The sums count the calculated bands' states within 1.2 eV of the band edges, with BoltzTraP2's limit on the Fermi function's argument (fd._FD_XMAX) set to 60. For the second set, our script finds the mean squared velocity at each energy in bins of 0.005 meV, on up to eight randomly shifted k-meshes.", "BoltzTraP2 interpolated the bands from 628 k-points that symmetry leaves distinct, and misses further points near the edges by about 2 meV. The crystal's lattice planes lie up to 8.0 Å apart, so each k-point near a band edge was put on a line of 12 across the zone, at right angles to those planes. As a check, the sums were repeated with lines of half as many, and with a Fourier series that is smoother from one line to the next, each time with other random shifts. That changes the given tables of Seebeck coefficients and conductivities by 1% or less, with a coefficient's size taken as at least 86 μV/K and at most 500.", "A null Seebeck coefficient at one doping is where the Fermi level would lie over 0.5 eV beyond the gap, which wasn't calculated."]}, "run_times": {"this_property": ["r²SCAN single point (28 atoms, 3×3×3 k-mesh): 15 s on 4 vCPUs (AMD EPYC).", "r²SCAN single point (28 atoms, 108 k-points): 10 s on 16 vCPUs (AMD EPYC).", "r²SCAN single point with band energies, 3 runs (28 atoms, 3×3×3 k-mesh): from 8 s (bands at 15 k-points) to 13 s (bands at 81 k-points) on 16 vCPUs (AMD EPYC), summing to 30 s.", "r²SCAN+SOC single point with band energies, 3 runs (28 atoms, 3×3×3 k-mesh): from 39 s (bands at 38 k-points) to 97 s (bands at 163 k-points) on 16 vCPUs (Intel Xeon), summing to 3.1 min.", "r²SCAN+SOC single point with band energies, 2 runs (28 atoms, 3×3×3 k-mesh, bands at 205 k-points): 1.9 to 2.7 min each on 16 vCPUs (Intel Xeon).", "BoltzTraP2, band interpolation and Boltzmann transport, 3 runs (28 atoms, 17 bands): from 22 s (628 irreducible k-points) to 25 s (389 irreducible k-points) on 4 vCPUs (Intel Xeon), summing to 70 s.", "BoltzTraP2, band interpolation and search for valleys (28 atoms, 17 bands, 224 irreducible k-points): 2 s on 4 vCPUs (AMD EPYC).", "Together these used 2.3 vCPU-hours."]}}